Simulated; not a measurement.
{"formula": "AgZn2F6", "space_group": "C2/m", "property": "magnetic ground state among collinear orders", "method": {"name": "r²SCAN", "program": "dft", "known_error": "On insulators without a U in our tests, it told rightly whether a magnet has a net moment or is an antiferromagnet in 124 of 135, missed measured ordered moments by 0.4 μB on average, and gave an order to 9 of 22 that really have none. Its competing phases and elements may have used any of our builds. Put on one zero, their energies agreed within 0.13 meV per atom in nine of ten, but about one magnetic run in fifty ended in another state."}, "notes": ["The moments are spins alone, and a site's is that within a sphere whose radius is about 0.4 of its atom's shortest bond.", "A label such as F2 counts that element's sites, in the structure's order."], "caution": "Some of these results are doubtful; see the notes after them.", "structure": {"cell": {"a": 5.216, "b": 9.223, "c": 4.712, "beta": 93.6}, "sites": [["Ag", "2a", 0, 0, 0], ["Zn", "4h", 0, 0.3301, 0.5], ["F", "4i", 0.3361, 0, 0.2677], ["F", "8j", 0.1916, 0.1751, 0.7278]], "relaxed_in": "r²SCAN", "starting_structure": "a calculated one from the Alexandria database"}, "values": {"magnetic_order": "antiferromagnetic", "kind_of_order_is_decided_in_this_method": true, "net_moment_μB_per_formula_unit": 0.0, "site_moments_μB": {"Ag": [0.57, -0.57], "F2": [0.03, -0.03], "F1": [0.1, -0.1]}, "list_of_orders_from_another_structure_or_filling": [{"order": "parallel spins", "energy_meV_per_magnetic_atom": 0}, {"order": "spins opposed in half of the Ag–Ag pairs at 4.69 Å and 2/3 at 5.27 Å", "energy_meV_per_magnetic_atom": 11.3}, {"order": "the ground state's order (spins opposed in all of the Ag–Ag pairs at 4.69 Å and 2/3 at 5.27 Å)", "energy_meV_per_magnetic_atom": 17.7}, {"order": "spins opposed in none of the Ag–Ag pairs at 4.69 Å and 2/3 at 5.27 Å", "energy_meV_per_magnetic_atom": 40}]}, "ground_state": {"method": "r²SCAN", "program": "dft", "energy_above_hull_meV_per_atom": 44}, "notes_on_the_results": {"notes": ["By their coarse meshes of k-points, the list's energies can be several meV off.", "The runs in the list of orders had another structure, spin state or filling of the orbitals than the ground state, so their energies don't measure the coupling of its spins.", "In a separate calculation of its elastic constants at 0 K, a strain lowered the structure's energy, so it came out mechanically unstable. These values are for it undistorted.", "The crystal's relaxation began in space group P-31m with 9 atoms in the primitive cell, and didn't keep that symmetry.", "Spins are opposed in all of the Ag–Ag pairs at 4.71 Å and in none at 5.22 Å.", "This is the lowest state found from ten collinear starts. The list's distances and energies, per Ag, are from rougher runs with fewer k-points, on the structure to which parallel spins first relaxed. With the two compared states relaxed and with the full k-points, this state lies 6.0 meV per Ag below parallel spins. The list leaves out further states, from +58 up.", "This order ends lower than in the list, after a relaxation that strains the crystal by up to 3.6% and shifts atoms by up to 0.08 Å.", "Parallel spins gain 97 meV per Ag on leaving the crystal's symmetry, under which the electrons share a degenerate level's orbitals equally. That comes from filling some of those orbitals rather than others, together with the distortion, and mostly from the filling if the atoms hardly move. The comparison of the orders allows for it.", "Without a U, the gap in r²SCAN of a compound with moments on an open d shell can be several times too narrow."]}}